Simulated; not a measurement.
{"material": "amorphous Mg₂Y₂O₅ on monolayer WSe₂", "family": "amorphous insulators on monolayer channels", "design": {"channel": "WSe2", "host": "Mg", "guest": "Y", "share": 0.5, "nitrogen": 0}, "what": "one periodic stack of amorphous Mg₂Y₂O₅ and monolayer WSe₂, with two interfaces", "formula": "Mg30W12Y30H8O79Se24", "method": "A stack is periodic, with one perfect trigonal prismatic sheet of 12 formula units between the two faces of a film of the insulator. The film was melted and quenched alone by the learned potential PET-MAD, with every mass set to 25 u, and four hydrogens on each face, which extra anions balance (two H₂O in an oxide). Restraints kept it within 21 Å, the anions apart, and each hydrogen on an anion near its face. That potential, with D3's dispersion, laid the sheet on the film and set the stack's height. Then r²SCAN+rVV10 relaxed its atoms for up to about eight steps at Γ, and r²SCAN at one other k-point lined up the sheet and the film's middle by the potentials at their atoms. The insulator's edges are medians over 6 cells of the glass alone, which PET-MAD quenched and r²SCAN relaxed. They are from PBE0 with 1/ε∞ of exact exchange, in one snapshot of PET-MAD's zero-point and 300 K vibrations. The sheet is cut from the 2H crystal, as r²SCAN+rVV10 relaxes that. Its edges are the free sheet's in HSE06, each moved as spin–orbit coupling moves r²SCAN's. The code is our DFT code, but for the crystal, the spin–orbit shifts and the glass's ε∞, which are VASP's.", "check_against_measurements": {"summary": "This method failed its check, against 20 barriers for holes by photoemission on MoS₂ and WS₂ of one or more layers. A change of insulator was 1.31 eV off (root mean square), where 0.5 was allowed and predicting no change gives 1.28. The values were 1.0 eV off, and the worst, one each of TiO₂ and ZnO, 2.5 eV. Three changes of channel on silica were 0.95 eV off, against 0.57. Six conduction edges by internal photoemission were from 0.4 eV too low to 1.4 eV too high. These figures are from before hydrogen was tethered to the anions in the melt. The channel's gap, which the barrier for electrons subtracts, is unchecked, as are the density, the permittivity and the bonds.", "properties": {}}, "caveats": ["The barriers rest on the dipoles of the film's faces, which the potential and the assumed amount of hydrogen set, and the standard errors leave that out. The potential feels no long-range field, and nothing keeps a film unpolarised. So a stack's barriers are for the film's middle, between faces whose own can differ by 2 eV. An insulator that is grown on a sheet may meet it quite differently, and its screening of the sheet's gap isn't included.", "A stack has a gap if r²SCAN gives it over 0.3 eV at its one k-point. The others are averaged in, and the mean is unsound if they are the majority.", "By our own rule, a cell is partly crystallised if its cations' strongest Bragg peak is over half a perfect crystal's. Glassy ones have 0.15 to 0.4 of it, and some lie between.", "The hybrid's gaps of these glasses can miss those of real films by about 2 eV either way. Silica's is 9.9 eV against a measured 8.9 (Afanas'ev and Stesmans, 2000).", "The quick quench leaves defects in some films, such as molecules of water, or silicon with under four anions."], "this_stack": {"electron_barrier_ev": 2.787, "hole_barrier_ev": 1.122, "r2scan_gap_at_one_k_point_ev": 1.638}, "mean_of_all_stacks": {"electron_barrier_ev": 2.53, "hole_barrier_ev": 1.376, "percent_with_a_gap": 100.0}, "partly_crystallised": false, "strongest_bragg_peak_of_the_cations": 0.243, "closest_pair_across_without_hydrogen": {"atoms": "Se–O", "angstrom": 2.93}, "hydrogens_on_no_anion": 0, "oxygens_with_two_or_more_hydrogens": 0, "quench_ps": 15.0, "structure_from_learned_potential": {"lattice_angstrom": [[11.424, 0.0, 0.0], [-5.712, 9.894, 0.0], [0.0, 0.0, 26.041]], "sites_fractional": [["W", 0.1472, 0.6614, 0.0623], ["Se", 0.8136, 0.3238, 0.0008], ["Se", 0.8149, 0.3249, 0.1287], ["W", 0.3135, 0.9905, 0.0638], ["Se", 0.9781, 0.6573, 0.9994], ["Se", 0.982, 0.6578, 0.1281], ["W", 0.1452, 0.1554, 0.0655], ["Se", 0.8122, 0.8225, 0.0027], ["Se", 0.8144, 0.8226, 0.1295], ["W", 0.3164, 0.4926, 0.0638], ["Se", 0.9779, 0.1541, 0.0023], ["Se", 0.9801, 0.1579, 0.1292], ["W", 0.4797, 0.823, 0.0649], ["Se", 0.1473, 0.4898, 0.9997], ["Se", 0.1487, 0.4966, 0.1238], ["W", 0.4806, 0.3233, 0.0651], ["Se", 0.1457, 0.9908, 0.0005], ["Se", 0.1475, 0.9897, 0.1289], ["W", 0.6457, 0.6564, 0.0656], ["Se", 0.3124, 0.3217, 0.0018], ["Se", 0.3129, 0.3245, 0.1286], ["W", 0.8131, 0.9895, 0.0666], ["Se", 0.4821, 0.6579, 0.0005], ["Se", 0.4791, 0.657, 0.1291], ["W", 0.6472, 0.1577, 0.0652], ["Se", 0.3165, 0.8259, 0.9993], ["Se", 0.3121, 0.8241, 0.1276], ["W", 0.8144, 0.4913, 0.0646], ["Se", 0.4815, 0.1581, 0.0006], ["Se", 0.4788, 0.1558, 0.1284], ["W", 0.9808, 0.8233, 0.0647], ["Se", 0.646, 0.4903, 0.0013], ["Se", 0.6477, 0.4899, 0.1287], ["W", 0.9792, 0.323, 0.0642], ["Se", 0.6484, 0.9898, 0.0024], ["Se", 0.6453, 0.9903, 0.1295], ["O", 0.9368, 0.0911, 0.6157], ["O", 0.7287, 0.3999, 0.655], ["O", 0.7583, 0.6255, 0.5556], ["O", 0.3598, 0.86, 0.2886], ["Mg", 0.8071, 0.0252, 0.6715], ["Y", 0.266, 0.3322, 0.2611], ["Mg", 0.7981, 0.3475, 0.493], ["O", 0.3928, 0.2788, 0.4823], ["Y", 0.5154, 0.0001, 0.7154], ["O", 0.4982, 0.2921, 0.8073], ["Y", 0.6201, 0.0175, 0.4974], ["Mg", 0.2486, 0.3269, 0.4814], ["Mg", 0.8666, 0.1589, 0.8806], ["O", 0.6174, 0.7344, 0.3484], ["O", 0.5636, 0.8322, 0.5473], ["O", 0.8755, 0.7602, 0.652], ["Mg", 0.0847, 0.2505, 0.6555], ["O", 0.6729, 0.412, 0.4849], ["O", 0.7374, 0.1546, 0.6808], ["Y", 0.826, 0.1539, 0.395], ["Y", 0.7649, 0.8831, 0.812], ["Mg", 0.7106, 0.5614, 0.4393], ["O", 0.5718, 0.5689, 0.6248], ["Y", 0.7494, 0.8057, 0.5841], ["O", 0.5572, 0.4863, 0.7295], ["O", 0.4544, 0.9845, 0.6249], ["O", 0.4696, 0.1849, 0.6954], ["Y", 0.1526, 0.7148, 0.3163], ["O", 0.4396, 0.0617, 0.3816], ["O", 0.6445, 0.4346, 0.3781], ["Mg", 0.6657, 0.1361, 0.2887], ["O", 0.2735, 0.045, 0.8429], ["Y", 0.5608, 0.53, 0.3286], ["O", 0.8361, 0.0833, 0.4793], ["Y", 0.6454, 0.3458, 0.7417], ["O", 0.8589, 0.9566, 0.7314], ["O", 0.1926, 0.8382, 0.6839], ["O", 0.8406, 0.9748, 0.8948], ["O", 0.0654, 0.7243, 0.8542], ["Mg", 0.076, 0.0594, 0.5806], ["Mg", 0.9517, 0.8575, 0.7194], ["Mg", 0.0016, 0.5768, 0.7403], ["O", 0.1845, 0.6193, 0.7503], ["O", 0.2887, 0.6808, 0.6043], ["Y", 0.5289, 0.2477, 0.4311], ["Y", 0.5191, 0.5245, 0.8142], ["O", 0.8623, 0.1124, 0.8092], ["Y", 0.9493, 0.2327, 0.5489], ["O", 0.8574, 0.3966, 0.7485], ["Mg", 0.2782, 0.5019, 0.6056], ["Y", 0.9477, 0.7269, 0.5092], ["O", 0.3164, 0.5157, 0.802], ["O", 0.9491, 0.5984, 0.4385], ["O", 0.0214, 0.5631, 0.6621], ["Y", 0.084, 0.0704, 0.3421], ["Y", 0.6133, 0.2047, 0.6149], ["Y", 0.2714, 0.0449, 0.6616], ["O", 0.2206, 0.2026, 0.6421], ["O", 0.9371, 0.6559, 0.3314], ["O", 0.9321, 0.9044, 0.5388], ["Mg", 0.235, 0.6896, 0.6793], ["O", 0.1442, 0.2047, 0.4138], ["O", 0.064, 0.7114, 0.572], ["Y", 0.543, 0.465, 0.5341], ["O", 0.6777, 0.1407, 0.8894], ["Mg", 0.3536, 0.1463, 0.5356], ["O", 0.0726, 0.2432, 0.3136], ["Y", 0.1773, 0.8689, 0.7868], ["Mg", 0.0651, 0.5422, 0.5867], ["O", 0.1063, 0.3648, 0.2253], ["Y", 0.1677, 0.4026, 0.3774], ["O", 0.6748, 0.0001, 0.326], ["Mg", 0.7732, 0.9013, 0.3241], ["O", 0.1582, 0.9078, 0.3531], ["O", 0.819, 0.2807, 0.3174], ["Y", 0.2802, 0.8519, 0.5608], ["O", 0.0773, 0.5032, 0.3225], ["O", 0.5615, 0.7393, 0.7799], ["Mg", 0.8275, 0.2151, 0.7593], ["O", 0.72, 0.6698, 0.8376], ["Mg", 0.9902, 0.3392, 0.2831], ["Y", 0.431, 0.3688, 0.6586], ["O", 0.9212, 0.9044, 0.2887], ["Mg", 0.6789, 0.7836, 0.4247], ["O", 0.9775, 0.9177, 0.8199], ["Mg", 0.8905, 0.3693, 0.6739], ["Y", 0.5463, 0.673, 0.6983], ["O", 0.9655, 0.7179, 0.7585], ["Y", 0.4088, 0.6584, 0.4899], ["O", 0.2707, 0.7302, 0.3832], ["O", 0.5649, 0.6048, 0.4624], ["O", 0.2495, 0.7305, 0.4913], ["O", 0.6901, 0.1983, 0.4405], ["O", 0.5382, 0.1764, 0.2601], ["O", 0.732, 0.1994, 0.5511], ["O", 0.2152, 0.0025, 0.5791], ["O", 0.236, 0.4853, 0.4528], ["O", 0.6308, 0.1524, 0.7751], ["O", 0.9698, 0.3655, 0.4137], ["O", 0.061, 0.2482, 0.8954], ["O", 0.5058, 0.4442, 0.2496], ["O", 0.1008, 0.8967, 0.4571], ["O", 0.3592, 0.483, 0.5433], ["O", 0.4181, 0.0279, 0.5009], ["O", 0.0237, 0.2743, 0.7223], ["O", 0.252, 0.1511, 0.2854], ["O", 0.5502, 0.8545, 0.4349], ["Mg", 0.4891, 0.8288, 0.6183], ["O", 0.1743, 0.2211, 0.8105], ["Y", 0.4977, 0.1069, 0.8387], ["O", 0.3219, 0.4845, 0.679], ["O", 0.1064, 0.1853, 0.5236], ["Mg", 0.9019, 0.7174, 0.829], ["Y", 0.8748, 0.4625, 0.3659], ["Mg", 0.1963, 0.4488, 0.7416], ["Mg", 0.371, 0.714, 0.7795], ["Y", 0.3524, 0.0409, 0.3069], ["Mg", 0.2166, 0.3782, 0.8554], ["O", 0.3519, 0.4572, 0.3289], ["O", 0.4296, 0.7821, 0.6988], ["Mg", 0.0163, 0.1203, 0.7651], ["Y", 0.0904, 0.0747, 0.8743], ["Mg", 0.9822, 0.7692, 0.3949], ["Mg", 0.0898, 0.5406, 0.4632], ["Mg", 0.0286, 0.7328, 0.6428], ["Mg", 0.3032, 0.1766, 0.7862], ["O", 0.1638, 0.03, 0.7369], ["Y", 0.2806, 0.8947, 0.4324], ["O", 0.8322, 0.7577, 0.437], ["Mg", 0.7474, 0.5698, 0.6302], ["O", 0.8808, 0.9904, 0.3855], ["O", 0.9788, 0.437, 0.5233], ["O", 0.3956, 0.436, 0.886], ["O", 0.6575, 0.8542, 0.6489], ["Y", 0.4788, 0.8292, 0.3527], ["O", 0.3932, 0.91, 0.7893], ["O", 0.4803, 0.281, 0.5875], ["O", 0.0762, 0.3819, 0.6108], ["Y", 0.9924, 0.0223, 0.4642], ["H", 0.5543, 0.4667, 0.2174], ["H", 0.5519, 0.2639, 0.2507], ["H", 0.9274, 0.823, 0.2884], ["H", 0.1198, 0.4251, 0.1973], ["H", 0.6576, 0.1295, 0.9257], ["H", 0.4189, 0.402, 0.9154], ["H", 0.0946, 0.7213, 0.8884], ["H", 0.8062, 0.9181, 0.9247]]}, "structure_after_r2scan": {"lattice_angstrom": [[11.424, 0.0, 0.0], [-5.712, 9.894, 0.0], [0.0, 0.0, 26.041]], "sites_fractional": [["W", 0.0737, 0.6448, 0.0628], ["Se", 0.7407, 0.3105, 0.0011], ["Se", 0.7409, 0.3103, 0.1285], ["W", 0.2421, 0.9776, 0.0635], ["Se", 0.9068, 0.6442, 0.9989], ["Se", 0.9091, 0.6446, 0.1282], ["W", 0.0746, 0.1447, 0.0642], ["Se", 0.7383, 0.8088, 0.0018], ["Se", 0.7412, 0.8092, 0.129], ["W", 0.2411, 0.4761, 0.0638], ["Se", 0.9067, 0.1429, 0.0007], ["Se", 0.9087, 0.1445, 0.1292], ["W", 0.4073, 0.8092, 0.0647], ["Se", 0.0739, 0.4756, 0.9992], ["Se", 0.0732, 0.4794, 0.1262], ["W", 0.4077, 0.3091, 0.0637], ["Se", 0.0746, 0.9782, 0.9997], ["Se", 0.075, 0.977, 0.1279], ["W", 0.5726, 0.6425, 0.0648], ["Se", 0.2404, 0.3094, 0.9995], ["Se", 0.2429, 0.3102, 0.1281], ["W", 0.7407, 0.9772, 0.0655], ["Se", 0.4075, 0.643, 1.0], ["Se", 0.406, 0.6421, 0.1289], ["W", 0.5734, 0.1423, 0.0647], ["Se", 0.2428, 0.8109, 0.9994], ["Se", 0.2397, 0.8102, 0.1278], ["W", 0.7427, 0.4785, 0.0641], ["Se", 0.4092, 0.1437, 0.9992], ["Se", 0.4068, 0.1427, 0.1285], ["W", 0.9076, 0.8097, 0.0641], ["Se", 0.5752, 0.4778, 0.0002], ["Se", 0.5748, 0.4758, 0.1276], ["W", 0.9074, 0.3093, 0.0642], ["Se", 0.5742, 0.9753, 0.0008], ["Se", 0.5731, 0.9762, 0.1294], ["O", 0.9539, 0.0948, 0.6159], ["O", 0.7441, 0.4005, 0.6554], ["O", 0.777, 0.6272, 0.5538], ["O", 0.3748, 0.8662, 0.2873], ["Mg", 0.8222, 0.0248, 0.6709], ["Y", 0.2867, 0.3444, 0.2637], ["Mg", 0.8147, 0.3501, 0.4936], ["O", 0.4077, 0.2812, 0.4812], ["Y", 0.5304, 0.0003, 0.7147], ["O", 0.5138, 0.2904, 0.8084], ["Y", 0.6368, 0.0209, 0.4973], ["Mg", 0.2645, 0.3313, 0.4813], ["Mg", 0.884, 0.1538, 0.8822], ["O", 0.6333, 0.7433, 0.3483], ["O", 0.5784, 0.8339, 0.5467], ["O", 0.8942, 0.7601, 0.6522], ["Mg", 0.1016, 0.2519, 0.6557], ["O", 0.6868, 0.4106, 0.4855], ["O", 0.7517, 0.1537, 0.681], ["Y", 0.8444, 0.159, 0.3956], ["Y", 0.7809, 0.8802, 0.812], ["Mg", 0.7377, 0.5684, 0.442], ["O", 0.5914, 0.5698, 0.6244], ["Y", 0.7629, 0.8049, 0.5819], ["O", 0.5723, 0.4848, 0.7308], ["O", 0.4717, 0.9861, 0.6246], ["O", 0.4856, 0.185, 0.6957], ["Y", 0.1694, 0.7229, 0.3162], ["O", 0.4614, 0.0635, 0.3794], ["O", 0.6657, 0.4405, 0.3793], ["Mg", 0.6826, 0.1474, 0.2899], ["O", 0.2888, 0.0432, 0.8428], ["Y", 0.5769, 0.5377, 0.3339], ["O", 0.8524, 0.0861, 0.4787], ["Y", 0.6616, 0.3452, 0.742], ["O", 0.8708, 0.9537, 0.7316], ["O", 0.2157, 0.841, 0.6858], ["O", 0.8567, 0.968, 0.8957], ["O", 0.0838, 0.7251, 0.8537], ["Mg", 0.0928, 0.0622, 0.5806], ["Mg", 0.9652, 0.856, 0.7196], ["Mg", 0.0193, 0.5736, 0.7414], ["O", 0.2037, 0.62, 0.7513], ["O", 0.3063, 0.6819, 0.6045], ["Y", 0.5471, 0.2513, 0.4313], ["Y", 0.5352, 0.5227, 0.8147], ["O", 0.8807, 0.1102, 0.8107], ["Y", 0.9662, 0.2348, 0.549], ["O", 0.873, 0.3949, 0.7495], ["Mg", 0.2969, 0.5036, 0.6058], ["Y", 0.9723, 0.7361, 0.511], ["O", 0.3324, 0.5139, 0.8047], ["O", 0.9595, 0.6022, 0.4396], ["O", 0.0399, 0.5621, 0.6636], ["Y", 0.0996, 0.0781, 0.3406], ["Y", 0.6298, 0.2057, 0.6147], ["Y", 0.2881, 0.0467, 0.6613], ["O", 0.2388, 0.2056, 0.6427], ["O", 0.9546, 0.6644, 0.3322], ["O", 0.9489, 0.9084, 0.5391], ["Mg", 0.2547, 0.6891, 0.6801], ["O", 0.1535, 0.2096, 0.4122], ["O", 0.0833, 0.7146, 0.5745], ["Y", 0.5585, 0.4657, 0.5336], ["O", 0.7031, 0.1525, 0.8894], ["Mg", 0.3686, 0.1487, 0.5349], ["O", 0.0911, 0.2527, 0.3098], ["Y", 0.1953, 0.8676, 0.7844], ["Mg", 0.0835, 0.5443, 0.5876], ["O", 0.1454, 0.4036, 0.2237], ["Y", 0.1813, 0.4085, 0.3777], ["O", 0.6934, 0.0105, 0.3259], ["Mg", 0.7889, 0.9086, 0.3227], ["O", 0.1749, 0.918, 0.3523], ["O", 0.8403, 0.2931, 0.3142], ["Y", 0.2991, 0.8545, 0.5613], ["O", 0.0968, 0.5124, 0.3226], ["O", 0.5781, 0.7356, 0.7807], ["Mg", 0.8434, 0.2134, 0.761], ["O", 0.7372, 0.6675, 0.8389], ["Mg", 0.0128, 0.3538, 0.2805], ["Y", 0.4499, 0.3708, 0.6588], ["O", 0.9369, 0.9151, 0.2851], ["Mg", 0.6959, 0.7889, 0.4243], ["O", 0.9923, 0.9138, 0.8182], ["Mg", 0.9063, 0.3677, 0.6747], ["Y", 0.5673, 0.6745, 0.6981], ["O", 0.9829, 0.7158, 0.7575], ["Y", 0.4261, 0.6623, 0.4892], ["O", 0.2872, 0.7392, 0.3828], ["O", 0.5828, 0.6077, 0.4612], ["O", 0.2654, 0.7358, 0.491], ["O", 0.7072, 0.2008, 0.4403], ["O", 0.5531, 0.1793, 0.257], ["O", 0.7494, 0.201, 0.5515], ["O", 0.2317, 0.004, 0.5788], ["O", 0.2514, 0.4905, 0.4528], ["O", 0.6459, 0.1508, 0.775], ["O", 0.9846, 0.3721, 0.4134], ["O", 0.0785, 0.2415, 0.8999], ["O", 0.5243, 0.4567, 0.2538], ["O", 0.1209, 0.9031, 0.4572], ["O", 0.3771, 0.4868, 0.5428], ["O", 0.4369, 0.0333, 0.5003], ["O", 0.0406, 0.2747, 0.7229], ["O", 0.2717, 0.1612, 0.2852], ["O", 0.5656, 0.8589, 0.4349], ["Mg", 0.5065, 0.8296, 0.6182], ["O", 0.188, 0.2184, 0.8111], ["Y", 0.5146, 0.1044, 0.8382], ["O", 0.3423, 0.4879, 0.6799], ["O", 0.1231, 0.1874, 0.5231], ["Mg", 0.919, 0.7143, 0.8282], ["Y", 0.8907, 0.469, 0.3652], ["Mg", 0.2147, 0.449, 0.7429], ["Mg", 0.3903, 0.7148, 0.7798], ["Y", 0.3676, 0.0468, 0.3062], ["Mg", 0.2326, 0.3726, 0.8571], ["O", 0.3681, 0.4615, 0.3322], ["O", 0.4496, 0.7831, 0.699], ["Mg", 0.0326, 0.1188, 0.7643], ["Y", 0.1059, 0.067, 0.8723], ["Mg", 0.9991, 0.7766, 0.3957], ["Mg", 0.1042, 0.5448, 0.4639], ["Mg", 0.0481, 0.7326, 0.6458], ["Mg", 0.3193, 0.1766, 0.7861], ["O", 0.1788, 0.0303, 0.7367], ["Y", 0.3002, 0.9016, 0.4329], ["O", 0.8516, 0.768, 0.4386], ["Mg", 0.7676, 0.5712, 0.6284], ["O", 0.8975, 0.9944, 0.384], ["O", 0.9957, 0.4401, 0.5241], ["O", 0.4112, 0.4267, 0.8882], ["O", 0.6756, 0.8536, 0.6476], ["Y", 0.4964, 0.8419, 0.3529], ["O", 0.4108, 0.9094, 0.7898], ["O", 0.4957, 0.2809, 0.5872], ["O", 0.0955, 0.3836, 0.6106], ["Y", 0.0078, 0.0242, 0.4636], ["H", 0.5771, 0.4789, 0.2228], ["H", 0.5671, 0.2686, 0.2507], ["H", 0.9429, 0.8335, 0.2868], ["H", 0.1812, 0.4917, 0.2089], ["H", 0.6978, 0.1885, 0.9222], ["H", 0.4338, 0.3711, 0.9087], ["H", 0.1218, 0.7279, 0.8867], ["H", 0.8159, 0.901, 0.9222]]}, "definitions": "The barrier for holes is the channel's valence edge less the insulator's, and that for electrons is the insulator's conduction edge less the channel's. By our own rule, the glass's valence edge passes over one filled level for every 20 anions, which in oxides usually puts it 0.2 to 0.7 eV under the highest, and with nitrogen can put it further. Its conduction edge passes over up to as many empty levels that are spread over fewer than ten atoms.", "run_times": ["r²SCAN and HSE06 on the channel in our DFT code, 2 runs (3 to 12 atoms): 24 to 45 s each on 16 vCPUs (AMD EPYC, Intel Xeon).", "melt, quench and vibrations of the glass with PET-MAD, 6 runs (108 atoms): 1,428 to 1,977 s each on 4 vCPUs (AMD EPYC).", "r²SCAN relaxation of the glass in our DFT code, 6 runs (108 atoms): 84 to 479 s each on 16 vCPUs (AMD EPYC, Intel Xeon).", "levels of the glass in our DFT code, once with HSE06 and twice with dielectric-dependent PBE0, 6 runs (108 atoms): 195 to 563 s each on 16 vCPUs (AMD EPYC, Intel Xeon).", "melt and quench of the film with PET-MAD, 16 runs (147 atoms): 1,345 to 2,905 s each on 4 vCPUs (AMD EPYC, Intel Xeon).", "relaxation of the sheet on the film with PET-MAD and D3, 16 runs (183 atoms): 555 to 850 s each on 4 vCPUs (AMD EPYC).", "r²SCAN+rVV10 relaxation of the stack in our DFT code, 16 runs (183 atoms): 96 to 164 s each on 16 vCPUs (AMD EPYC, Intel Xeon)."]}